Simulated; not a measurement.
{"material": "amorphous SiO₂/largely crystalline HfO₂ with an oxide layer of 50% Be and 50% V", "family": "dipole layers between amorphous silica and largely crystalline hafnia", "design": {"dopant": "V", "codopant": "Be", "share": 50}, "added_cations_1e14_per_cm2": {"Be": 3.63, "V": 3.63}, "method": "Learned potentials made this structure. NEP89 quenched the two films, and PET-MAD relaxed them, and then, with every mass set to 25 u, melted the middle of the stack at 5000 K, held it at 3200 K for 4.5 ps, cooled it to 1400 K in 9 ps and then to 100 K, and relaxed it. r²SCAN at 500 eV (PAW, Γ point, dipole correction) then relaxed it for up to 12 steps, towards 0.12 eV/Å. Atoms tagged 0 stayed where the potentials put them, and those tagged 2 moved as one body. The undoped stacks' and crystalline oxides' values were calculated beforehand in the DFT code, with the same PAW files. A threshold shift is the vacuum step of a blank, which is the same stack with a layer of HfO₂, less this stack's.", "check_against_measurements": "This method missed its check: for six elements, differences between mean shifts were 0.32 V off, where 0.25 was allowed and predicting no change gives 0.44. That supports a large change's direction, and not its size. The other quantities are unchecked. No measured shift was compared for Be. No measured shift was compared for V.", "limits": "There is no silicon channel, gate metal or fixed charge, and the layer was put at the interface by hand. The potentials have no explicit long-range electrostatics. PET-MAD's energies favour large dipoles more than r²SCAN's do, so it probably exaggerates differences between layers. The slab's free faces can set its gap. The melt's height is fixed by an assumed volume for each oxide, which the added thickness mostly repeats.", "note": "This is one small glass. Its step scatters from glass to glass by 0.6 to 1.2 V, depending on the layer, so only the mean of many is a prediction. A state's shares are as the DFT code divides it among the atoms, and another division would give other shares.", "zero_of_the_shifts": "The blank only adds HfO₂ to HfO₂, which should shift nothing, yet its vacuum step lies 0.26 ± 0.05 V from that of the stack with no layer, for an unknown cause. So the zero of these shifts is unsure by about that much, and those from the blank were mostly more negative than the measured ones.", "threshold_shift_of_all_cells_V": {"mean": 0.004, "standard_error": 0.084, "cells": 123, "mean_from_the_stack_with_no_layer": 0.261}, "r2SCAN": {"vacuum_step_hafnia_less_silica_eV": 0.458, "slab_gap_eV": 1.539, "highest_filled_state_shares": {"Si": 0.0, "O": 0.94, "Hf": 0.06, "V": 0.0, "Be": 0.0}, "lowest_empty_state_shares": {"Si": 0.0, "O": 0.28, "Hf": 0.04, "V": 0.67, "Be": 0.01}, "threshold_shift_V": -1.619, "largest_force_left_eV_per_angstrom": 0.04, "dopants": {"Be": {"effective_coordination_number": 3.35, "oxygen_bond_angstrom": 1.569, "share_of_its_oxygens_on_Si": 0.58, "share_of_its_oxygens_on_Hf": 0.25}, "V": {"effective_coordination_number": 4.04, "oxygen_bond_angstrom": 1.727, "share_of_its_oxygens_on_Si": 0.06, "share_of_its_oxygens_on_Hf": 0.56}}, "Si_O_Si_bridges": 44, "oxygens_on_one_Si": 8, "O_O_bonds": 0}, "structure_from_the_learned_potentials": {"cell_angstrom": [10.5, 10.5, 29.0], "elements": "Si Si O O Si O Si O Si Si O O O O O O Si O O Si O O Si O O O O O Si O O O O Si O O Si Si O O Si O Si Si O O Si Si O O O O O O Si O O O O O O O Si O O Si O Si Si O O Si O O O O O O Hf O Hf O O O Hf O O O O O O O Hf O O Hf O O O Hf O Hf Hf Hf Hf O Hf O Hf Hf O Hf O O O O O Hf O O Hf Hf O O Hf Hf O O O O O O O O O Hf Hf O O O Hf O Hf Hf O O O O O V Be Be V Be O O O O O V O V O O Be O", "tags": "0101000011100001110111100100111111100110000111000101011000111001111011102221111221112111112212221111212212212112212121122121211112111222112111121111111111111111111111", "positions_angstrom": [[4.026, 0.804, 6.076], [7.773, 3.235, 11.795], [7.85, 9.579, 5.23], [7.811, 6.471, 10.065], [6.425, 9.243, 5.988], [7.815, 1.216, 8.444], [9.622, 6.257, 5.905], [5.628, 2.714, 8.723], [4.702, 7.814, 10.738], [2.542, 2.808, 10.627], [1.948, 5.886, 12.347], [0.784, 2.546, 5.385], [5.471, 4.987, 5.436], [0.204, 5.222, 5.205], [9.85, 6.064, 7.524], [5.664, 7.751, 9.419], [6.77, 1.912, 9.457], [1.826, 9.813, 9.291], [6.724, 6.075, 7.497], [6.516, 6.408, 9.076], [10.064, 4.23, 9.361], [3.656, 3.826, 10.137], [10.276, 4.138, 10.958], [9.876, 7.841, 5.558], [8.093, 5.905, 5.396], [3.875, 9.246, 10.831], [2.8, 4.302, 5.324], [1.184, 4.244, 7.398], [8.138, 6.0, 11.585], [6.089, 0.924, 10.562], [1.363, 6.048, 9.488], [2.157, 1.871, 9.372], [7.191, 2.002, 12.672], [4.756, 4.044, 8.994], [5.72, 5.133, 9.63], [3.598, 0.368, 7.609], [8.024, 10.09, 8.353], [2.072, 6.556, 10.867], [5.411, 7.551, 12.109], [4.524, 2.376, 5.92], [1.084, 0.961, 5.688], [5.212, 10.276, 5.604], [9.383, 9.387, 5.8], [8.671, 9.675, 11.385], [9.405, 3.126, 11.97], [3.105, 1.939, 11.874], [1.238, 4.073, 5.786], [2.177, 0.593, 8.398], [4.113, 4.438, 7.577], [5.134, 0.46, 13.131], [6.049, 7.687, 5.589], [3.603, 6.661, 10.439], [2.629, 0.649, 5.207], [8.366, 9.485, 9.818], [6.323, 0.644, 12.154], [6.734, 9.429, 7.59], [9.28, 9.691, 7.405], [1.032, 0.646, 7.276], [7.614, 3.023, 10.231], [1.285, 3.659, 11.153], [1.501, 8.043, 11.11], [10.432, 10.447, 5.107], [4.257, 4.004, 6.019], [7.238, 9.776, 12.164], [7.284, 4.711, 12.14], [2.274, 9.391, 10.761], [1.59, 10.39, 11.891], [0.467, 5.274, 8.418], [2.123, 1.157, 12.904], [9.716, 5.566, 11.511], [0.18, 10.291, 14.06], [6.55, 6.152, 5.903], [5.523, 9.818, 23.081], [7.989, 8.398, 21.739], [2.973, 9.941, 23.195], [0.988, 2.153, 13.394], [5.469, 3.659, 18.745], [0.025, 3.669, 20.721], [9.636, 1.507, 13.662], [10.496, 9.969, 23.238], [9.825, 1.395, 22.885], [2.587, 0.683, 16.867], [7.402, 6.605, 19.724], [5.06, 6.394, 18.459], [9.592, 4.732, 22.752], [7.865, 0.499, 14.732], [10.422, 1.253, 18.78], [6.34, 8.538, 14.453], [7.684, 2.484, 20.167], [10.255, 6.073, 20.64], [3.084, 6.599, 23.122], [8.013, 4.546, 21.568], [6.123, 1.747, 19.164], [0.588, 3.058, 23.031], [8.458, 6.424, 23.213], [6.744, 10.003, 21.512], [2.591, 3.108, 19.498], [1.881, 7.938, 14.459], [5.247, 5.168, 21.018], [6.665, 5.169, 17.778], [5.552, 1.342, 21.276], [9.117, 10.33, 18.075], [4.228, 8.281, 22.633], [1.918, 3.054, 21.506], [3.058, 8.294, 18.875], [2.74, 8.308, 21.219], [1.629, 10.004, 21.588], [4.807, 9.119, 18.062], [4.28, 1.095, 22.886], [2.029, 1.346, 18.721], [7.874, 7.095, 12.744], [9.65, 8.073, 22.79], [0.398, 6.484, 23.094], [5.455, 8.388, 20.808], [2.818, 4.846, 21.278], [8.969, 8.518, 18.878], [5.805, 1.785, 23.893], [3.859, 4.9, 19.339], [0.352, 8.376, 21.284], [8.675, 3.004, 23.594], [6.954, 6.373, 21.695], [9.402, 6.529, 18.973], [8.063, 0.914, 22.164], [2.249, 8.451, 17.138], [4.347, 4.982, 22.787], [7.434, 2.267, 15.948], [2.49, 6.502, 19.498], [1.985, 9.944, 19.46], [8.919, 8.446, 14.784], [3.504, 3.059, 22.956], [8.081, 1.764, 17.742], [7.44, 9.525, 16.983], [1.518, 5.125, 15.146], [5.576, 6.811, 23.069], [2.758, 1.19, 21.364], [1.711, 6.508, 21.524], [9.379, 3.001, 19.281], [0.343, 1.126, 21.26], [6.036, 4.337, 23.573], [0.601, 3.435, 17.525], [1.565, 9.66, 15.679], [6.998, 10.272, 19.433], [6.637, 8.191, 18.628], [6.865, 2.852, 22.654], [7.373, 6.937, 17.225], [4.132, 1.012, 18.793], [10.237, 6.563, 13.816], [4.407, 9.911, 15.612], [9.048, 2.801, 14.997], [1.301, 4.847, 16.941], [6.513, 7.868, 13.042], [0.164, 9.833, 12.572], [4.416, 0.141, 17.152], [9.208, 7.694, 13.403], [10.412, 10.006, 16.686], [2.888, 4.836, 17.469], [5.718, 1.25, 16.93], [6.622, 4.018, 16.174], [2.762, 0.349, 14.135], [1.352, 6.397, 13.971], [9.518, 0.495, 11.792], [7.598, 9.303, 15.252], [8.577, 4.66, 18.406], [0.375, 6.129, 17.596], [4.247, 10.471, 14.199], [9.683, 8.64, 12.142]]}, "structure_after_r2SCAN": {"cell_angstrom": [10.5, 10.5, 29.0], "elements": "Si Si O O Si O Si O Si Si O O O O O O Si O O Si O O Si O O O O O Si O O O O Si O O Si Si O O Si O Si Si O O Si Si O O O O O O Si O O O O O O O Si O O Si O Si Si O O Si O O O O O O Hf O Hf O O O Hf O O O O O O O Hf O O Hf O O O Hf O Hf Hf Hf Hf O Hf O Hf Hf O Hf O O O O O Hf O O Hf Hf O O Hf Hf O O O O O O O O O Hf Hf O O O Hf O Hf Hf O O O O O V Be Be V Be O O O O O V O V O O Be O", "tags": "0101000011100001110111100100111111100110000111000101011000111001111011102221111221112111112212221111212212212112212121122121211112111222112111121111111111111111111111", "positions_angstrom": [[4.026, 0.804, 6.076], [7.838, 3.273, 11.784], [7.85, 9.579, 5.23], [7.851, 6.469, 10.051], [6.425, 9.243, 5.988], [7.815, 1.216, 8.444], [9.622, 6.257, 5.905], [5.628, 2.714, 8.723], [4.755, 7.829, 10.756], [2.581, 2.797, 10.618], [1.988, 5.896, 12.349], [0.784, 2.546, 5.385], [5.471, 4.987, 5.436], [0.204, 5.222, 5.205], [9.85, 6.064, 7.524], [5.702, 7.751, 9.423], [6.792, 1.937, 9.464], [1.833, 9.831, 9.309], [6.724, 6.075, 7.497], [6.544, 6.406, 9.081], [10.082, 4.241, 9.367], [3.684, 3.833, 10.14], [10.337, 4.171, 10.961], [9.876, 7.841, 5.558], [8.093, 5.905, 5.396], [3.917, 9.251, 10.802], [2.8, 4.302, 5.324], [1.184, 4.244, 7.398], [8.208, 6.04, 11.579], [6.146, 0.956, 10.586], [1.42, 6.026, 9.468], [2.178, 1.892, 9.343], [7.275, 2.048, 12.671], [4.77, 4.05, 8.993], [5.74, 5.135, 9.626], [3.598, 0.368, 7.609], [8.024, 10.09, 8.353], [2.12, 6.544, 10.863], [5.493, 7.62, 12.121], [4.524, 2.376, 5.92], [1.084, 0.961, 5.688], [5.212, 10.276, 5.604], [9.383, 9.387, 5.8], [8.774, 9.722, 11.388], [9.466, 3.165, 11.956], [3.176, 1.904, 11.828], [1.238, 4.073, 5.786], [2.177, 0.593, 8.398], [4.113, 4.438, 7.577], [5.23, 0.503, 13.148], [6.049, 7.687, 5.589], [3.663, 6.663, 10.479], [2.629, 0.649, 5.207], [8.413, 9.52, 9.824], [6.418, 0.686, 12.175], [6.734, 9.429, 7.59], [9.28, 9.691, 7.405], [1.032, 0.646, 7.276], [7.644, 3.055, 10.222], [1.338, 3.669, 11.132], [1.54, 8.031, 11.066], [10.432, 10.447, 5.107], [4.257, 4.004, 6.019], [7.351, 9.84, 12.177], [7.359, 4.751, 12.136], [2.317, 9.384, 10.762], [1.686, 10.357, 11.931], [0.467, 5.274, 8.418], [2.222, 1.15, 12.913], [9.787, 5.612, 11.491], [0.313, 10.359, 14.081], [6.55, 6.152, 5.903], [5.89, 9.864, 23.132], [8.355, 8.445, 21.789], [3.34, 9.988, 23.245], [1.119, 2.201, 13.359], [5.769, 3.708, 18.806], [0.37, 3.713, 20.77], [9.774, 1.554, 13.675], [10.863, 10.015, 23.288], [10.191, 1.441, 22.935], [2.816, 0.741, 16.94], [7.71, 6.65, 19.755], [5.336, 6.464, 18.535], [9.958, 4.778, 22.802], [8.016, 0.554, 14.753], [10.688, 1.291, 18.835], [6.491, 8.584, 14.476], [8.005, 2.549, 20.216], [10.56, 6.136, 20.715], [3.451, 6.645, 23.172], [8.379, 4.593, 21.618], [6.443, 1.809, 19.228], [0.955, 3.104, 23.081], [8.824, 6.471, 23.263], [7.111, 10.049, 21.562], [2.891, 3.16, 19.537], [1.948, 7.964, 14.467], [5.606, 5.209, 21.064], [6.984, 5.252, 17.869], [5.919, 1.389, 21.326], [9.359, 10.397, 18.13], [4.594, 8.327, 22.683], [2.284, 3.1, 21.556], [3.338, 8.317, 18.888], [3.107, 8.354, 21.269], [1.996, 10.051, 21.638], [5.074, 9.188, 18.098], [4.646, 1.141, 22.936], [2.301, 1.382, 18.804], [7.961, 7.144, 12.731], [10.016, 8.12, 22.84], [0.764, 6.53, 23.144], [5.831, 8.444, 20.85], [3.185, 4.892, 21.328], [9.253, 8.581, 18.915], [6.172, 1.831, 23.943], [4.167, 4.941, 19.388], [0.724, 8.416, 21.334], [9.042, 3.05, 23.644], [7.32, 6.419, 21.745], [9.721, 6.604, 19.057], [8.43, 0.961, 22.214], [2.493, 8.493, 17.166], [4.714, 5.028, 22.837], [7.648, 2.339, 16.012], [2.775, 6.539, 19.543], [2.311, 9.973, 19.51], [9.078, 8.52, 14.768], [3.87, 3.105, 23.006], [8.336, 1.834, 17.789], [7.687, 9.58, 17.008], [1.687, 5.184, 15.181], [5.943, 6.857, 23.119], [3.124, 1.236, 21.414], [2.078, 6.555, 21.574], [9.706, 3.076, 19.338], [0.726, 1.186, 21.307], [6.402, 4.384, 23.623], [0.868, 3.493, 17.586], [1.781, 9.7, 15.741], [7.318, 10.338, 19.466], [6.907, 8.251, 18.686], [7.232, 2.898, 22.704], [7.621, 7.013, 17.263], [4.416, 1.083, 18.827], [10.305, 6.553, 13.842], [4.584, 9.993, 15.651], [9.242, 2.848, 15.012], [1.57, 4.902, 16.994], [6.6, 7.9, 13.074], [0.247, 9.867, 12.618], [4.663, 0.22, 17.21], [9.308, 7.716, 13.413], [10.641, 10.06, 16.718], [3.164, 4.892, 17.506], [5.973, 1.306, 16.944], [6.913, 4.102, 16.265], [2.885, 0.387, 14.162], [1.431, 6.418, 13.994], [9.639, 0.531, 11.787], [7.757, 9.359, 15.275], [8.898, 4.744, 18.483], [0.676, 6.192, 17.664], [4.374, 10.545, 14.254], [9.774, 8.679, 12.154]]}, "run_times": ["melt and quench of 2 cells with the learned potential PET-MAD, 64 runs (166 atoms): 1,975 to 5,824 s each on 4 vCPUs (AMD EPYC, Intel Xeon).", "r²SCAN relaxation, 127 runs (166 atoms): 112 to 1,187 s each on 16 vCPUs (AMD EPYC, Intel Xeon).", "HSE06 single point, 4 runs (166 atoms): 580 to 856 s each on 16 vCPUs (AMD EPYC, Intel Xeon)."]}